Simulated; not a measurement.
{"formula": "AgAuCl4", "space_group": "C2/c", "property": "point defect", "of": {"defect": "Sr on Ag's site"}, "method": {"name": "r²SCAN+rVV10 supercell at one k-point, searched from several starting structures in PBEsol, corrected for its size, and set against HSE06's band edges", "program": "VASP 6.6.1, with our DFT code for the band edges and the permittivity, and pydefect 0.10.1 for the correction"}, "notes": ["Charges from +1 to −1 were calculated, in a supercell of 60 atoms whose images lie 11.8 Å apart. There, at one mean-value k-point, away from Γ, VASP relaxed 14 defect structures with PBEsol, and then, with r²SCAN+rVV10, the best at each charge that the defect held. A relaxation stops, often at its first step in the second functional, once it is predicted to gain under 4 meV more in the first or 8 meV in the second, and that gain is counted. One that runs out of steps may have up to 50 meV left. The size correction (after Kumagai and Oba) uses a static permittivity of 5.8 to 8.4 by axis.", "Only the nearest neighbours are listed, so longer bonds may be left out.", "The remaining notes are on the crystal's structure and ground state.", "r²SCAN+rVV10 puts Cu's and Ag's filled d levels too high, so such a compound's gap is typically 1 to 2 eV too narrow, and can close."], "caution": "Some of these results are doubtful; see the notes after them.", "values": {"host_band_gap_eV": 1.77, "stable_charges": [1, 0], "further_charges_may_be_stable": true, "transition_levels": [{"charges": "+1/0", "above_valence_band_eV": null, "below_conduction_band_eV": null}], "formation_energy_with_fermi_level_at_valence_band_top_eV": {"+1": -0.25, "0": null}, "formation_energy_with_fermi_level_in_mid_gap_eV": 0.64, "growth_for_these_energies": {"chemical_potentials_from_elements_at_0_K_eV": {"Sr": -7.37, "Ag": -0.65}, "in_equilibrium_with": ["elemental Au", "solid AgCl from the Materials Project", "solid SrCl₂ from the Materials Project"]}, "unpaired_electrons": {"+1": 0, "0": 1}}, "structure": {"cell": {"a": 12.405, "b": 4.024, "c": 13.041, "beta": 117.84}, "sites": [["Ag", "4e", 0, 0.4836, 0.25], ["Au", "4a", 0, 0, 0], ["Cl", "8f", 0.1206, 0.016, 0.4087], ["Cl", "8f", 0.1404, 0.3197, 0.6502]], "relaxed_in": "r²SCAN+rVV10", "starting_structure": "a measured one from the Crystallography Open Database"}, "ground_state": {"method": "r²SCAN+rVV10", "program": "our DFT code", "energy_above_hull_meV_per_atom": 0, "magnetic_order": "none"}, "notes_on_the_results": {"notes": ["Aligned by the mean electrostatic potential, HSE06's valence-band top lies 0.74 eV below r²SCAN+rVV10's, and its conduction-band bottom 0.36 eV above r²SCAN+rVV10's, whose gap is 0.67 eV with the supercell's settings. These values leave out spin–orbit coupling, which widens the ground state's gap by 0.03 eV. Unless it is said below, a deep level stays put while those edges move, so its depth changes by that edge's shift.", "It isn't known whether the defect can turn negative.", "At a charge of +1, it has 6 Cl at 2.87 to 2.98 Å, where Ag had 6 Cl at 2.68 to 2.87 Å. At a charge of 0 the defect has the localised electron. 39% of its orbital is on one Au, with 50% in all on four Cl nearby. The Au's 4 bonds to Cl, of 2.29 to 2.33 Å, lengthen by 0.10 Å.", "By these energies the crystal can't form from Cl₂ at 1000 K and 1 bar (−1.20 eV for Cl), so the growth that needs the least of that gas is taken, whether or not it is the best.", "The following capture's numbers are only for information, and aren't settled, since the energy of one of its two charges isn't. At a charge of 0 the defect can capture a hole from the valence-band top, which frees 1.03 eV. The atoms then move, by 5.0 amu^½ Å in mass-weighted distance, and give 0.41 eV to phonons, so the emission peaks at 0.62 eV. Of that relaxation, 0.08 eV is the correction for the cell's size, mostly for the ions' polarisation beyond it. The motion and its forces are only those within the cell. By the forces that set off that motion, the phonons' mean energy is 27 meV, and so the Huang–Rhys factor is 15. That makes the band 0.25 eV wide at half its height in the cold, and 0.36 eV at 300 K. The two states' parabolas cross 0.23 eV up, which is the classical barrier to capture without light. Any error in HSE06's gap passes into these energies.", "At a charge of −1 the extra electrons spread widely from each of the search's usual starting structures that settled in PBEsol, whose conduction band lies too low. A DX centre isn't ruled out.", "At a charge of 0 the electron is loosely trapped. In our tests such ones came out up to 1.1 eV deeper than in HSE06, so that charge's energy and levels aren't settled.", "These numbers aren't settled, and are only for information. With the Fermi level at the valence-band top, the formation energy came out at 0.79 eV at a charge of 0. A localised carrier's energy is from an orbital of the distorted cell without it, and moves with its band edge from r²SCAN to HSE06. Counted from the valence-band top, the runs put the level (+1/0) at 1.03 eV.", "With the Fermi level less than 0.25 eV above the valence-band top its energy is below zero, so it would form until it had pushed the Fermi level back."], "on_the_method": {"known_error": "Twenty donors' levels were 0.15 eV from measured ones on average, but the seven deeper than 0.1 eV were 0.4 off and the worst 1.4; formation energies were 0.5 eV off for Schottky and Frenkel pairs, nearly all in halides, and a like calculation of neutral oxygen vacancies was 0.8 eV off."}}, "run_times": {"this_property": ["Our DFT code, r²SCAN single point, 2 runs (12 atoms): 18 s (36 k-points) and 40 s (162 k-points) on 4 vCPUs (AMD EPYC).", "Our DFT code, r²SCAN single point with band energies (12 atoms, 108 k-points, bands at 146 k-points): 13 s on 16 vCPUs (AMD EPYC).", "Our DFT code, r²SCAN single point with band energies (12 atoms, 108 k-points, bands at 5 k-points): 27 s on 4 vCPUs (AMD EPYC).", "Our DFT code, HSE06 single point with band energies (12 atoms, 64 k-points, bands at 1 k-point): 3.6 min on 16 vCPUs (Intel Xeon).", "Our DFT code, r²SCAN single point with band energies (12 atoms, 100 k-points, bands at 4 k-points): 12 s on 4 vCPUs (Intel Xeon).", "Our DFT code, r²SCAN DFPT Γ-point phonons, permittivity and Born charges with their ground state (12 atoms, 162 k-points, further k-points of its own for the field's response): 90 s on 16 vCPUs (Intel Xeon).", "pydefect, finite-size charge corrections, 24 runs: 2 to 4 s each on 4 vCPUs, summing to 68 s.", "Its runs, timed or not, include those on the perfect crystal, and any on an element, but not those behind its hull of competing phases."]}}